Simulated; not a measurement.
{"formula": "CuAl", "space_group": "C2/m", "property": "dilute substitutional solute", "of": {"solute": "Ge"}, "method": {"name": "r²SCAN supercell, relaxed in a fixed cell and corrected for its strain", "program": "dft", "known_error": "In pure non-magnetic metals, plain r²SCAN missed 22 measured heats of solution by 0.13 eV on average and up to 0.5, 32 changes of volume by 0.6 Å³ and up to 3.8, with transition metals' the worst, and 18 bindings with a vacancy by 0.07 eV and up to 0.2, and all three heats at saturation were 0.3 to 0.7 eV too high; no compound was checked."}, "notes": ["One atom of Ge took the place of one of Al or Cu in a supercell of 80 atoms that repeats every 10.6 Å, and the atoms were relaxed in the fixed cell. Each of six unlike sites was calculated.", "An element's sites are numbered in the order in which the structure lists them."], "structure": {"cell": {"a": 11.989, "b": 4.064, "c": 6.859, "beta": 124.98}, "sites": [["Cu", "2a", 0, 0, 0], ["Cu", "4i", 0.1088, 0, 0.4455], ["Cu", "4i", 0.2579, 0, 0.2753], ["Al", "2d", 0, 0.5, 0.5], ["Al", "4i", 0.1557, 0, 0.8499], ["Al", "4i", 0.3773, 0, 0.7591]], "relaxed_in": "r²SCAN", "starting_structure": "a measured one from the Crystallography Open Database"}, "values": {"replaces": "Al", "site": ["Al", "4i", 0.1557, 0, 0.8499], "heat_of_solution_from_its_element_eV": 0.65, "chemical_potential_of_the_replaced_atom_for_that_heat_from_its_element_eV": -0.26, "heat_of_solution_at_saturation_eV": 0.65, "change_of_volume_Å3_per_solute_atom": 1.2}, "ground_state": {"method": "r²SCAN", "program": "dft", "energy_above_hull_meV_per_atom": 0, "magnetic_order": "none"}, "notes_on_the_results": {"notes": ["Its heat of solution on Al2 is 0.65 eV, counted from Ge (space group Fd-3m). That is for the growth of the host that favours the solute most, with a chemical potential, counted from the element at 0 K, of −0.26 eV for Al, in equilibrium with solid Cu₉Al₄ from the Materials Project. The heat would be 0.72 eV on Al3, 0.75 eV on Al1, 1.33 eV on Cu1, 1.55 eV on Cu3 and 1.59 eV on Cu2, in the growth that favours each. So those differences needn't be site preferences. The Ge prefers the site of Al2 to that of Cu1 by 0.78 eV where the host is grown poorest in Al, and the site of Al2 to that of Cu1 by 0.58 eV where it is poorest in Cu. None of the compounds of Ge that were calculated would form first in that growth, so the heat at saturation is the same. The higher the heat at saturation, the less dissolves.", "With the Ge on Al2, relaxing moves the nearest atoms: 6 Cu by 0.01 Å outwards on average; 4 Al by 0.02 Å outwards on average. The Ge ends 0.04 Å off the site, and as nearest neighbours has 6 Cu at 2.44 to 2.64 Å and 4 Al at 2.88 Å. By the cell's stress and the host's bulk modulus, each atom of Ge would swell the crystal by 1.2 Å³, or 9% of a mean atom's volume. This state has no moments, and no run started with one on the solute.", "On Al3 the Ge would change the volume by +1.2 Å³, and has 8 Cu at 2.49 to 2.79 Å and 2 Al at 2.87 to 2.94 Å. On Al1 it would change the volume by +1.0 Å³, and has 6 Cu at 2.38 to 2.58 Å. On Cu1 it would change the volume by +7.1 Å³, and has 4 Cu at 2.53 Å and 6 Al at 2.61 to 2.75 Å. On Cu3 it would change the volume by +7.4 Å³, and has 7 Al at 2.47 to 2.98 Å and 4 Cu at 2.48 to 2.71 Å.", "No site between the atoms was calculated. Each cell was relaxed again after the Ge had been pushed 0.3 Å off its place, so that no symmetry could hold it. That gained no more than 0.02 eV. A lower form may still have been missed. Zero-point motion and the entropy of vibrations are left out."]}, "run_times": {"this_property": ["Choice of a supercell: 3 s on 16 vCPUs (AMD EPYC).", "r²SCAN single point (10 atoms, 1,176 k-points): 2.4 min on 4 vCPUs (Intel Xeon 6975P-C).", "r²SCAN single point, 14 runs: from 34 s (10 atoms, 1,176 k-points) to 5.8 min (80 atoms, 147 k-points) on 16 vCPUs (AMD EPYC), summing to 36 min.", "r²SCAN relaxation in a fixed cell, 18 runs (80 atoms, 16 k-points): from 39 s (4 steps) to 1.8 min (5 steps) on 16 vCPUs (AMD EPYC), summing to 24 min.", "Together these used 16 vCPU-hours.", "Its runs, timed or not, include those on the perfect crystal, but not any shared ones behind its elements' energies and its competing phases."]}}